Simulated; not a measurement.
{"fragment": "AlCl3", "formula": "AlCl3", "face": "D0₂₃-ZrAl₃(110)", "about": "Part of a network of reactions for the thermal atomic layer deposition of ZrAl3 on itself. The slab was cut from the crystal at rev-vdW-DF2's lattice (a = 4.007, c = 17.296 Å), and is 8.6 Å thick, with its lowest 57% of atoms held and Al outermost. In rev-vdW-DF2 it had the lowest surface energy of 26 endings of 5 low-index faces that aren't polar, each in its smallest cell, at chemical potentials midway between those of the film's equilibria with its two neighbouring solids. In rev-vdW-DF2's tests of this slab with Cl, CO and an adatom, a finer k-mesh than the energies' moved an energy of adsorption by up to 0.03 eV (1.9%), a wider cell (where the site was the same) by 0.01 eV (0.7%), and more held layers by 0.05 eV (3.6%), where the percentages are of those energies' mean size. The film is taken to be this form of the crystal, though it may grow in another, or be amorphous.", "method": "Plane-wave PAW DFT. rev-vdW-DF2 made the structures and vibrations, from starts that learned potentials proposed, and r²SCAN+rVV10, optB88-vdW and RPBE are single points on those structures. optB88-vdW is close kin to rev-vdW-DF2, so their agreement shows little, and RPBE has no dispersion, so it binds large fragments too weakly. A star marks what is adsorbed. Each fragment is alone in its cell on a clean face, where a film that grows is crowded and rough. Energies are electronic, with no zero-point energy unless they say so. The slab is Al66Zr18, with its lowest 48 atoms held, in a cell of 1.47 nm² by 25 Å, with a dipole correction. Its k-mesh is 2×2 shifted for structures and 3×3 shifted for energies, which are extrapolated from a Gaussian smearing of 0.2 eV. Each energy had a search for lower electronic states. rev-vdW-DF2's also tested for a magnet, and the other methods have spin only where it found one. Free molecules and solids were relaxed in rev-vdW-DF2 too, in cells and meshes of their own, and each method has one cutoff for them and the slab. Atoms count as bonded within 1.22 times the sum of their covalent radii plus 0.1 Å, and hollows of different stacking aren't told apart. Wavenumbers are with the slab held still, so by the reduced mass the stretch of a bond to one of its atoms is too low, by up to about half where that atom is much the lighter.", "search": "The learned potential PET-MAD relaxed 112 starts, which were made by bringing the free molecule down onto the face, and as that could put its centre on the slab, 48 more that were docked. It then tried 64 changes to the lowest. Another learned potential relaxed 144 more starts. DFT relaxed 5 of the proposed structures.", "known_errors": ["Against 9 binding energies of H, O and small molecules on Ru, Rh and Ir, derived from measurements, the mean absolute error was 0.33 eV (29% of the mean size) in rev-vdW-DF2, 0.49 (43%) in r²SCAN+rVV10, 0.33 (29%) in optB88-vdW and 0.29 (25%) in RPBE. In rev-vdW-DF2, all of them were too strong. RPBE's error is mostly that of NH₃ and two alkanes, which it binds too weakly or not at all. In rev-vdW-DF2, 7 differences between them of over 0.2 eV (0.61 on average) were 25% off, and 100% had the right sign. So rev-vdW-DF2 missed our pass mark (0.2 eV and 25%, with differences under 50% off and 85% right in sign). Trends between faces are barely tested. No measured case had a halogen, a precursor or a large ligand, or was on Mo or a compound.", "In all 26 whole reactions that were checked against tabulated enthalpies (of metal halides, carbonyls and RuO₄), all four methods put the way from the gaseous precursor to the film too far uphill, by a mean 1.6 to 1.9 eV a molecule (47% to 57% of the mean size). Their spread doesn't show this error, and how it's shared among the steps is unknown.", "A random 75 early fragments were searched again, about three times as hard and from another seed. In rev-vdW-DF2 that found a state over 0.1 eV lower (3% of a mean formation energy) in 6 of them, by at most 0.8 eV. The larger ones among them had had about 50 to 65 starts on PET-MAD, where later ones have 112."], "adsorption_energy_eV": {"reaction": "AlCl3(g) → AlCl3*", "rev-vdW-DF2": -2.21, "r²SCAN+rVV10": -2.31, "optB88-vdW": -2.2, "RPBE": -1.38, "range": "0.93 eV, 46% of their mean size (0.11 eV without RPBE)", "signs": "agree"}, "formation_energy_eV": {"reaction": "Al(solid) + 3 HCl(g) → AlCl3* + 1.5 H2(g)", "rev-vdW-DF2": -5.22, "r²SCAN+rVV10": -5.43, "optB88-vdW": -5.48, "RPBE": -4.27, "range": "1.21 eV, 24% of their mean size (0.26 eV without RPBE)", "signs": "agree"}, "desorption": {"about": "Whole, by detailed balance with an ideal gas, assuming that every collision sticks with no barrier, on 15 sites a nm². It may react sooner. The adsorbate's atoms vibrate harmonically on a rigid slab, with imaginary modes and those under 50 cm⁻¹ raised to that, which understates the entropy of what is loosely bound.", "°C": [200, 300, 400], "rev-vdW-DF2_zero_point_change_on_adsorbing_eV": 0.01, "free_energy_of_adsorption_at_10_Pa_eV": {"rev-vdW-DF2": [-0.96, -0.71, -0.47], "r²SCAN+rVV10": [-1.05, -0.8, -0.56], "optB88-vdW": [-0.94, -0.69, -0.45], "RPBE": [-0.13, 0.12, 0.37]}, "log10_rate_constant_per_s": {"rev-vdW-DF2": [-6.4, -2.5, 0.3], "r²SCAN+rVV10": [-7.4, -3.3, -0.4], "optB88-vdW": [-6.2, -2.3, 0.4], "RPBE": [2.5, 4.9, 6.5], "range": [9.9, 8.2, 6.9], "range_without_RPBE": [1.2, 1.0, 0.8]}}, "in_rev-vdW-DF2": {"bonded": "Al to 4 Al and 1 Zr; Cl to 1 Al (×2)", "bonds_to_the_slab_Å": {"Al1–Zr(s)": [2.85], "Al1–Al(s)": [2.92, 2.99, 3.06, 3.1], "Cl2–Al(s)": [2.38], "Cl3–Al(s)": [2.36]}, "own_bonds_Å": {"Al1–Cl2": 2.33, "Al1–Cl3": 2.38, "Al1–Cl4": 2.16}, "bader_charge_e": -1.22, "bader_charges_e": {"Al1": 1.33, "Cl2": -0.87, "Cl3": -0.87, "Cl4": -0.82}, "work_function_eV": {"clean": 4.21, "with_it": 4.74}, "d_band_centre_of_the_bonded_atoms_when_clean_eV": 1.24, "largest_move_of_a_slab_atom_Å": 0.14, "wavenumbers_cm-1": "32 56 64 90 125 139 165 176 198 295 320 451", "poses_and_their_eV_above_it_on_the_structures_mesh": [["Al to 4 Al and 1 Zr; Cl to 1 Al (×2)", 0.0], ["Al to 3 Al and 1 Zr; Cl to 1 Al (×3)", 0.03]], "structure_Å": "Al1 0.00 0.00 1.39; Cl2 0.37 -2.16 2.18; Cl3 -2.14 0.24 2.39; Cl4 1.24 1.17 2.72; Zr(s) -0.07 0.15 -1.46; Al(s) -0.56 2.64 -0.04; Al(s) -2.54 0.61 0.09; Al(s) 2.55 -0.37 -0.34; Al(s) 0.51 -2.50 -0.18"}, "run_times": ["a search for a fragment's poses with the learned potential PET-MAD (88 atoms): 659 s on 16 vCPUs (AMD EPYC).", "relaxations with a learned potential, and not DFT (88 atoms): 21 s on one shared H100.", "rev-vdW-DF2 relaxation of a slab, 6 runs (84 to 88 atoms): 34 to 195 s each on 16 vCPUs (AMD EPYC, Intel Xeon).", "rev-vdW-DF2 single point on a slab, with a search for lower electronic states, 4 runs (84 to 88 atoms): 63 to 452 s each on 16 vCPUs (AMD EPYC, Intel Xeon).", "r²SCAN+rVV10 single point on a slab, with a search for lower electronic states, 2 runs (84 to 88 atoms): 99 to 123 s each on 16 vCPUs (AMD EPYC).", "optB88-vdW single point on a slab, with a search for lower electronic states, 2 runs (84 to 88 atoms): 33 to 56 s each on 16 vCPUs (AMD EPYC).", "RPBE single point on a slab, with a search for lower electronic states, 2 runs (84 to 88 atoms): 31 to 87 s each on 16 vCPUs (AMD EPYC, Intel Xeon).", "rev-vdW-DF2 force constants of an adsorbate by finite differences in the DFT code (88 atoms): 565 s on 16 vCPUs (Intel Xeon)."]}